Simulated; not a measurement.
{"formula": "Li2TaNbS4", "space_group": "P-6m2", "property": "Bader charges", "method": {"name": "r²SCAN, with Bader's analysis of the density", "program": "our DFT code", "known_error": "In our tests on over 100 crystals, our DFT code's and VASP's mean charges of an element differed by 0.01 e in the median, and by about 0.3 e at most, in perchlorates, where our DFT code's match a calculation with all the electrons."}, "notes": ["A Bader charge is not an oxidation state: in a salt it's usually smaller, and in an alloy it also counts how the atoms share the space.", "Our own script averages the atoms' charges, and gives any maximum of the density on a bond between two like atoms of a non-metal or metalloid to those atoms.", "The values leave out spin–orbit coupling."], "structure": {"cell": {"a": 3.359, "c": 12.9}, "sites": [["Li", "2g", 0, 0, 0.2498], ["Ta", "1a", 0, 0, 0], ["Nb", "1b", 0, 0, 0.5], ["S", "2h", "1/3", "2/3", 0.1216], ["S", "2i", "2/3", "1/3", 0.3778]], "relaxed_in": "r²SCAN", "starting_structure": "a calculated one from the Open Quantum Materials Database"}, "values": {"mean_charges_e": {"Li": 0.89, "Ta": 1.61, "Nb": 1.51, "S": -1.23}, "mean_basin_volumes_Å3": {"Li": 3.4, "Ta": 13.6, "Nb": 13.5, "S": 23.1}}, "ground_state": {"method": "r²SCAN", "program": "our DFT code", "energy_above_hull_meV_per_atom": 0, "magnetic_order": "none"}, "notes_on_the_results": {"notes": ["The remaining notes are on the crystal's structure and ground state.", "At its size, the gap in r²SCAN is typically 20 to 40% too narrow, by our tests, and can be under half the real one."]}, "run_times": {"this_property": ["Our DFT code, r²SCAN single point with Bader charges (8 atoms, 363 k-points): 21 s on 4 vCPUs (Intel Xeon)."]}}